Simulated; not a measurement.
{"formula": "ThPu2C2", "space_group": "R-3m", "property": "relaxed structure and formation energy", "method": {"name": "r²SCAN", "program": "dft", "known_error": "On layered and molecular crystals in our tests, it missed measured formation enthalpies by 0.09 eV per atom on average, and without dispersion forces made volumes 4% too large."}, "notes": ["A learned potential took the relaxation's first steps, and DFT finished it. No distortion of lower symmetry was looked for, except any that an order of spins or orbitals brings, so the crystal may be unstable against one.", "The values with spin–orbit coupling rest on a further run, with no atom moved and the spins started along c. All the others leave it out. With Pa to Cm we haven't tested the coupling's effect on the formation energy against measurement, and it can differ much between functionals and between programs.", "The hull is built from a list of measured and predicted phases of these elements, in the same method. Most of those were relaxed by a learned potential and then loosely by DFT, which in a few left the potential's cell as it was.", "In our tests the cohesive energies of Th to Cm missed by up to 1 eV per atom.", "The density takes Pu's mass number as 244.", "The states at the Fermi level are averaged over about 0.1 eV.", "A partly filled 5f shell has several states in r²SCAN, and a calculation can end in one that is up to 0.1 eV per atom above the lowest, with another gap and another ranking of the magnetic orders. In our tests, r²SCAN's volumes for metals with moments on plutonium ran from 6% too small to 10% too large.", "The moments on plutonium are the spins alone, without the orbital moment, which opposes the spin and is usually as large or larger. The real moments on plutonium, and their order, may be quite different, and in many such metals they vanish. With five 5f electrons plutonium's real moment is about 1 μB at most, and with six it is zero, so a larger spin here doesn't mean a larger real moment.", "Thorium and plutonium have no stable isotopes, so this crystal is radioactive.", "DFT can miss strong correlation in the 5f bands of plutonium, so the real states at the Fermi level may be quite different."], "caution": "Some of these results are doubtful; see the notes after them.", "values": {"formation_energy_eV_per_atom": -0.257, "energy_above_hull_meV_per_atom": 10, "cohesive_energy_eV_per_atom": 5.79, "band_gap_eV": 0.0, "states_at_fermi_level_per_eV_per_atom": 1.34, "unenhanced_sommerfeld_coefficient_mJ_per_K2_per_mol_of_atoms": 3.15, "density_g_per_cm3": 11.36, "volume_Å3_per_atom": 21.75, "magnetic_order": "antiferromagnetic", "kind_of_order_is_decided_in_this_method": true, "net_moment_μB_per_formula_unit": 0.0, "formation_energy_with_spin_orbit_eV_per_atom": -0.278, "band_gap_with_spin_orbit_eV": 0.0, "states_at_fermi_level_with_spin_orbit_per_eV_per_atom": 1.67, "dimensions_of_bonding": 2, "is_polar": false, "nearest_neighbours_Å": {"Pu–C": 2.42, "Th–C": 2.69}, "neighbours": {"Th": "6 C at 2.69 Å, 6 Pu at 3.60 Å and 6 Th at 3.61 Å [ThC₆ octahedron, angles 84 to 96°]", "Pu": "3 C at 2.42 Å, 3 Th at 3.60 Å and 6 Pu at 3.61 Å", "C": "3 Pu at 2.42 Å and 3 Th at 2.69 Å"}, "lowest_mixture_of_other_formulas": [{"formula": "Pu4C3", "space_group": "R-3m", "share_of_atoms": 0.513, "formation_energy_eV_per_atom": -0.209, "structure_is_by_analogy": true}, {"formula": "Th10C9", "space_group": "C2/c", "share_of_atoms": 0.38, "formation_energy_eV_per_atom": -0.415, "structure_is_by_analogy": true}, {"formula": "Pu", "space_group": "C2/m", "share_of_atoms": 0.107, "formation_energy_eV_per_atom": -0.025, "lies_below_the_elements_reference": true, "structure_is_from": "the Materials Project"}], "energy_above_that_mixture_meV_per_atom": 10}, "structure": {"cell": {"a": 3.608, "c": 28.944}, "sites": [["Th", "3a", 0, 0, 0], ["Pu", "6c", 0, 0, 0.2318], ["C", "6c", 0, 0, 0.3921]], "relaxed_in": "r²SCAN", "before_relaxation": {"source": "a calculated one from the Open Quantum Materials Database", "left_out_as_compressed": true, "compared_with": "the relaxed cell, which is over 3% larger"}}, "notes_on_the_results": {"notes": ["The crystal's relaxation moved far from the starting structure.", "Through its 6 C, Th shares edges with 6 Th and 6 Pu, and corners with 6 Pu. Through its 3 C, Pu shares edges with 3 Th, and corners with 3 Th and 6 Pu (Pu–C–Pu 96°).", "The strongest bonds, judged by their lengths, form layers, and the shortest contact between those is Pu–Pu at 4.31 Å.", "The formation energy is relative to fcc Th, distorted δ-Pu (not its usual form, antiferromagnetic in r²SCAN, unlike the real metal) and graphite.", "Only some starts reach its moments, and DFT often gives such a metal moments that the real one lacks, so this one's may not be real.", "Spin–orbit coupling's change in the states at the Fermi level is so large that it may come from a sharp peak in the density of states, and is then unreliable."]}, "run_times": {"relaxation_and_ground_state": ["The learned potential PET-OMat, first guess at the structure, which DFT may not use (5 atoms): 8 s on 4 vCPUs (AMD EPYC).", "r²SCAN single point, 29 runs: from 6 s (5 atoms, 400 k-points, light settings) to 4.8 min (5 atoms, 1,323 k-points, spin-polarised) on 4 vCPUs (Intel Xeon), summing to 30 min.", "r²SCAN single point, 24 runs (spin-polarised): from 12 s (10 atoms, 200 k-points, light settings) to 4.2 min (20 atoms, 108 k-points, light settings) on 16 vCPUs, summing to 27 min.", "r²SCAN relaxation, 29 runs (spin-polarised): from 14 s (5 atoms, 432 k-points, 2 steps) to 18 min (20 atoms, 96 k-points, 9 steps) on 16 vCPUs, summing to 98 min.", "r²SCAN relaxation, 2 runs (5 atoms, spin-polarised): 4.0 min (400 k-points, 10 steps) and 5.7 min (242 k-points, 9 steps) on 4 vCPUs (Intel Xeon).", "r²SCAN single point, with its SCF unconverged (20 atoms, 108 k-points, spin-polarised, light settings): 3.7 min on 16 vCPUs (Intel Xeon).", "r²SCAN single point with band energies (10 atoms, 484 k-points, bands at 148 k-points, spin-polarised): 1.7 min on 16 vCPUs (Intel Xeon).", "r²SCAN single point with density of states (10 atoms, 100 k-points, 800-point k-mesh for the density of states, spin-polarised): 22 s on 16 vCPUs (AMD EPYC).", "r²SCAN+SOC single point with density of states (10 atoms, 100 k-points, 800-point k-mesh for the density of states): 2.9 min on 16 vCPUs (Intel Xeon).", "Together these used 38 vCPU-hours."]}}